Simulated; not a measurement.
{"formula": "Sr2(VO)3(SeO3)5", "space_group": "Pnma", "property": "a calculation that gave no result", "of": "relaxed structure and ground state", "method": {"name": "optB88-vdW", "program": "VASP 6.6.1", "in_general": "The crystal is relaxed with density functional theory in VASP, a plane-wave PAW code, using optB88-vdW, a nonlocal van der Waals functional, with spin. DFT starts from a learned potential's guess (PET-MAD or PET-OMat) where that lies near the starting structure, and from the starting structure too where the guess goes far. A few collinear magnetic orders are tried wherever a moment survives, and the relaxation keeps the starting symmetry unless such an order lowers it. All this is at 0 K, for perfectly ordered crystals, without zero-point energy, spin–orbit coupling or a Hubbard U. VASP gives the energies, forces and stresses, and our own optimiser moves the atoms and the cell, with the stress corrected for the finite cutoff."}, "notes": ["Its times may leave out other runs that it had begun."], "structure": {"relaxed_in": null, "starting_structure": "a measured one from the Crystallography Open Database", "before_relaxation": {"space_group": "Pnma", "cell": {"a": 16.921, "b": 10.644, "c": 9.059}, "sites": [["Sr", "4c", 0.191, 0.25, 0.1143], ["Sr", "4c", 0.2824, 0.25, 0.6449], ["V", "4c", 0.4794, 0.25, 0.5207], ["V", "8d", 0.1593, 0.5076, 0.4694], ["Se", "4c", 0.0628, 0.25, 0.6036], ["Se", "8d", 0.0471, 0.0187, 0.1825], ["Se", "8d", 0.1854, 0.5195, 0.8214], ["O", "4c", 0.044, 0.25, 0.7813], ["O", "4c", 0.4323, 0.25, 0.368], ["O", "8d", 0.0604, 0.1154, 0.0331], ["O", "8d", 0.0889, 0.6065, 0.4646], ["O", "8d", 0.0898, 0.6157, 0.1191], ["O", "8d", 0.1215, 0.0827, 0.2831], ["O", "8d", 0.1302, 0.1305, 0.6005], ["O", "8d", 0.2172, 0.5653, 0.6505], ["O", "8d", 0.2394, 0.6199, 0.9219], ["O", "8d", 0.2482, 0.1059, 0.8604]]}}, "notes_on_the_results": {"notes": ["It was stopped before it finished."]}, "run_times": {"this_calculation": ["The learned potential PET-OMat, first guess at the structure, which DFT may not use (112 atoms): 34 s on 4 vCPUs (AMD EPYC).", "VASP, optB88-vdW single point, 12 runs (112 atoms): from 27 min (8 k-points, light settings) to 3.7 h (32 k-points, spin-polarised) on 32 vCPUs, summing to 19 h.", "The learned potential PET-OMat, finite-difference Hessian to precondition DFT's relaxation, 2 runs (112 atoms): 32 to 49 s each on 4 vCPUs (AMD EPYC).", "VASP, optB88-vdW relaxation, 2 runs (112 atoms, spin-polarised): 3.0 h (8 k-points, 3 steps) and 3.7 h (4 k-points, 7 steps) on 32 vCPUs (AMD EPYC).", "VASP, optB88-vdW single point with band energies, unfinished (112 atoms, 18 k-points, spin-polarised): 10 h on 32 vCPUs (AMD EPYC).", "Together these used 1138 vCPU-hours."]}}